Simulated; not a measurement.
{"formula": "MgCuAl2", "space_group": "Cmcm", "property": "vacancy", "of": {"defect": "Mg vacancy", "charge": 0}, "method": {"name": "r²SCAN supercell, relaxed in a fixed cell", "program": "dft", "known_error": "In 25 pure metals the vacancy's energy was 0.3 eV from the measured one on average and up to 1.1 eV off; no alloy or metallic compound was checked, and of magnetic compounds only two oxides, whose O vacancies were 0.3 and 0.9 eV too high."}, "notes": ["It is in a supercell of 64 atoms that repeats every 10.6 Å.", "In the compound the chemical potential of Mg is at most its element's, and wherever it is lower, the vacancy costs less by as much."], "caution": "Some of these results are doubtful; see the notes after them.", "values": {"formation_energy_with_its_atom_put_in_its_element_eV": 1.33, "the_same_with_no_atom_moved_eV": 1.41, "element_as": "hcp Mg (space group P6_3/mmc)", "change_of_net_moment_muB": 0.0}, "structure": {"cell": {"a": 3.989, "b": 9.224, "c": 7.052}, "sites": [["Mg", "4c", 0, 0.0653, 0.25], ["Cu", "4c", 0, 0.7807, 0.25], ["Al", "8f", 0, 0.3548, 0.0554]], "relaxed_in": "r²SCAN", "starting_structure": "a measured one from the Crystallography Open Database"}, "ground_state": {"method": "r²SCAN", "program": "dft", "energy_above_hull_meV_per_atom": 0, "magnetic_order": "none"}, "notes_on_the_results": {"notes": ["The energy with no atom moved is rough, since it adds the gain by relaxing as found on the relaxation's coarser k-points.", "Relaxing moves the nearest atoms: 3 Cu by 0.04 Å outwards on average; 10 Al by 0.04 Å inwards on average.", "The final run's finer k-points raised the vacancy's energy by 0.15 eV, which is included. A learned potential (PET-OMat) gave DFT its first guess, and found no other low minimum by pushing the atoms around this vacancy."]}, "run_times": {"this_property": ["The learned potential PET-OMat, relaxations of a supercell with a vacancy (63 atoms, 1 defect position): 35 s on 16 vCPUs (Intel Xeon).", "r²SCAN relaxation in a fixed cell, 2 runs (16 k-points, 4 steps): 23 s (64 atoms) and 44 s (63 atoms) on 16 vCPUs.", "r²SCAN single point, 4 runs (63 atoms): from 18 s (16 k-points) to 71 s (128 k-points) on 16 vCPUs (AMD EPYC), summing to 2.7 min.", "r²SCAN single point, 2 runs (8 atoms): 6 s (128 k-points) and 22 s (1,024 k-points) on 4 vCPUs (AMD EPYC).", "Together these used 73 vCPU-minutes.", "Its runs, timed or not, include those on the perfect crystal, but not any shared ones behind its element's energy."]}}